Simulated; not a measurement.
{"formula": "Ba6ZnRu2O12", "space_group": "C2/m", "property": "band gap and magnetic moments under pressure", "method": {"name": "r²SCAN, from cells of slightly less and more volume with the shape and atoms relaxed, at 0 K", "program": "dft", "known_error": "In our tests of r²SCAN on nine mostly stiff crystals without moments, the gap's dE/d ln V was on average 1.0 eV from the measured one and its dE/dP 7 meV per GPa, though a soft crystal's error per GPa can be many times that, and those tests say nothing of a magnet's slopes."}, "notes": ["The remaining notes are on the crystal's structure and ground state.", "r²SCAN can choose the wrong magnetic order, or give one to a crystal that really has none."], "caution": "Some of these results are doubtful; see the notes after them.", "structure": {"cell": {"a": 17.32, "b": 5.772, "c": 7.17, "beta": 113.69}, "sites": [["Ba", "4i", 0.1146, 0, 0.7084], ["Ba", "4i", 0.2102, 0, 0.2874], ["Ba", "4i", 0.4523, 0, 0.7168], ["Zn", "2a", 0, 0, 0], ["Ru", "4i", 0.3319, 0, 0.0011], ["O", "4e", 0.25, 0.25, 0], ["O", "4i", 0.0513, 0, 0.3056], ["O", "4i", 0.2804, 0, 0.6978], ["O", "4i", 0.3807, 0, 0.304], ["O", "8j", 0.0904, 0.2678, 0.9992]], "relaxed_in": "r²SCAN", "starting_structure": "a guess, made by putting other elements into another crystal's structure, and relaxing or resizing it with learned potentials"}, "values": {"gap_slope_with_pressure_meV_per_GPa": null, "gap_slope_with_log_volume_eV": null, "least_direct_gap_slope_with_log_volume_eV": null, "log_moment_slope_with_log_volume": 0.34, "hydrostatic_bulk_modulus_GPa": 99.6}, "ground_state": {"method": "r²SCAN", "program": "dft", "energy_above_hull_meV_per_atom": 0, "band_gap_eV": 1.49, "magnetic_order": "antiferromagnetic"}, "notes_on_the_results": {"notes": ["With 2% less and more volume (steps of 0.02 in ln V), and the shape and atoms relaxed, in the same magnetic order, the pressure changes by +2.11 and −1.88 GPa, which is a bulk modulus of 99.6 GPa. Each 1% of volume changes a by 0.40%, b by 0.38% and c by 0.25%, and the angles too.", "The r²SCAN gap changes by −14 meV when squeezed and by −5 meV when stretched. Those make no single slope, as the bottom of the conduction bands moves to another k-point when squeezed. The squeezed side alone gives a dE/d ln V of 0.71 eV and the stretched side −0.25, and neither counts as a result.", "The least direct gap is given no slope, since the cell folds the bands of a smaller one.", "The integral of the spin density's size, which is 0.27 μB per atom, changes by −0.70% when squeezed and by +0.66% when stretched, so d ln m/d ln V is 0.34.", "The remaining notes are on the crystal's structure and ground state.", "Without a U, the gap in r²SCAN of a compound with moments on an open d shell can be several times too narrow.", "The ground state leaves out spin–orbit coupling, which is strong on Ru, and can change or remove the moments, and with them the order and any gap."]}, "run_times": {"this_property": ["r²SCAN relaxation in a fixed cell, 7 runs (21 atoms, 128 k-points, spin-polarised): from 63 s (3 steps) to 2.4 min (5 steps) on 16 vCPUs, summing to 11 min.", "r²SCAN single point with band energies, 3 runs (21 atoms, 128 k-points, bands at 47 k-points, spin-polarised): 42 to 53 s each on 16 vCPUs (AMD EPYC), summing to 2.3 min.", "Together these used 3.5 vCPU-hours."]}}